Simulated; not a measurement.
{"formula": "CaLa4Ir2", "space_group": "Ima2", "property": "Bader charges", "method": {"name": "r²SCAN, with Bader's analysis of the density", "program": "our DFT code", "known_error": "In our tests on over 100 crystals, our DFT code's and VASP's mean charges of an element differed by 0.01 e in the median, and by about 0.3 e at most, in perchlorates, where our DFT code's match a calculation with all the electrons."}, "notes": ["Sites are numbered by element in the order of the structure's list, and are given only where an element's atoms differ by 0.05 e or more.", "A Bader charge is not an oxidation state: in a salt it's usually smaller, and in an alloy it also counts how the atoms share the space.", "Our own script averages the atoms' charges, and gives any maximum of the density on a bond between two like atoms of a non-metal or metalloid to those atoms.", "Electrons between the atoms, as in an electride, count as an atom's unless the density has a maximum there.", "The values leave out spin–orbit coupling."], "structure": {"cell": {"a": 7.98, "b": 16.845, "c": 6.88}, "sites": [["Ca", "4b", 0.25, 0.1019, 0], ["La", "4b", 0.25, 0.5095, 0.0005], ["La", "4b", 0.25, 0.6087, 0.5056], ["La", "8c", 0.0037, 0.1898, 0.4398], ["Ir", "4a", 0, 0, 0.2352], ["Ir", "4b", 0.25, 0.7393, 0.2058]], "relaxed_in": "r²SCAN", "starting_structure": "a calculated one from the Alexandria database"}, "values": {"mean_charges_e": {"Ca": 1.01, "La": 0.86, "Ir": -2.22}, "charges_of_unlike_sites_e": {"La1": 0.61, "La2": 1.18, "La3": 0.82, "Ir1": -2.37, "Ir2": -2.07}, "mean_basin_volumes_Å3": {"Ca": 22.8, "La": 33.6, "Ir": 37.0}}, "ground_state": {"method": "r²SCAN", "program": "our DFT code", "energy_above_hull_meV_per_atom": 104, "magnetic_order": "none"}, "run_times": {"this_property": ["Our DFT code, r²SCAN single point with Bader charges (14 atoms, 200 k-points): 18 s on 16 vCPUs (AMD EPYC)."]}}